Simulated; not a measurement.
{"formula": "LaYS2F2", "space_group": "P4mm", "property": "piezoelectric response", "method": {"name": "r²SCAN, from the Berry phases and stresses of strained cells, the Born charges and the vibrations at Γ, at 0 K", "program": "dft", "known_error": "In our tests of r²SCAN on three crystals like wurtzite, d₃₃ was 2 to 20% from the measured one, and a soft crystal's coefficients, or those whose electrons' and atoms' parts largely cancel, can be much further off."}, "notes": ["The coefficients are the independent ones of one domain, in Voigt's notation, with x along a and y in the plane of a and b. e is for a held strain, and d for a free crystal. Both change sign in the inverted crystal.", "The remaining notes are on the crystal's structure and ground state.", "The gap in r²SCAN is typically 20 to 30% too narrow, by our tests."], "structure": {"cell": {"a": 3.919, "c": 6.918}, "sites": [["La", "1a", 0, 0, 0], ["Y", "1b", 0.5, 0.5, 0.4581], ["S", "1a", 0, 0, 0.5713], ["S", "1b", 0.5, 0.5, 0.8659], ["F", "2c", 0.5, 0, 0.2359]], "relaxed_in": "r²SCAN", "starting_structure": "a calculated one from the Open Quantum Materials Database"}, "values": {"largest_longitudinal_e_C_per_m2": 0.2, "largest_longitudinal_d_pC_per_N": 1.4, "largest_shear_d_pC_per_N": 2.9, "size_of_hydrostatic_d_pC_per_N": 1.4, "largest_longitudinal_g_mV_m_per_N": 8.8, "largest_thickness_coupling_k2_percent": 0.1, "largest_shear_thickness_coupling_k2_percent": 0.2, "largest_clamped_film_e31f_C_per_m2": 0.21, "largest_harvesting_figure_GPa": 0.33, "e_C_per_m2": {"e15": 0.14, "e31": 0.22, "e33": 0.01}, "d_pC_per_N": {"d15": 2.9, "d31": 1.3, "d33": -1.2}, "elastic_constants_GPa": {"C11": 172, "C12": 70.2, "C13": 77.2, "C33": 157, "C44": 49.5, "C66": 64.1}}, "ground_state": {"method": "r²SCAN", "program": "dft", "energy_above_hull_meV_per_atom": 32, "magnetic_order": "none"}, "notes_on_the_results": {"notes": ["The longitudinal e is largest in size along any direction 54° from c, at +0.20 C/m². Of that, +0.02 comes from the electrons with the atoms held, and +0.18 from the atoms' shifts, to which the vibration at 179 cm⁻¹ (83% F and 12% La, by kinetic energy) gives +0.29.", "A plate's most nearly longitudinal thickness vibration has a coupling k² of up to 0.1%, with the plate's normal along (x, y, z) = (0.79, 0.00, 0.61). Along it, the static permittivity with the cell held is 17.9, and the stiffness against stretching is 172 GPa. A shear thickness vibration's k² is up to 0.2%, with the normal along any direction normal to c. Its motion is along (x, y, z) = (0.00, 0.00, 1.00) if the normal lies along x, with an e of 0.14 C/m² in size and a stiffness at zero field of 49.5 GPa. The static permittivity along that normal is 19.2.", "In a film that its substrate holds in the plane, the transverse coefficient e₃₁,f, which is the charge on its faces for a stretch in the plane, is up to 0.21 C/m² in size, with the film's normal along c. With that normal, e₃₁,f is +0.21 C/m² for any stretch in the plane. Of the +0.21, +0.06 comes from the electrons with the atoms held, and +0.15 from the atoms' shifts, to which the vibration at 194 cm⁻¹ (47% S, 22% F and 22% La, by kinetic energy) gives +0.08. The harvesting figure e₃₁,f²/ε is up to 0.33 GPa, with the normal along c, where the film's relative permittivity is 15.5.", "In size, the largest longitudinal d is 1.4 pC/N, along any direction 59° from c. The largest voltage coefficient g of a plate with electrodes on its faces, which is d over the free crystal's permittivity, both along its normal, is 8.8 mV m/N, along any direction 58° from c. The largest shear coefficient of any cut is 2.9 pC/N in size, with the field along any direction normal to c, and the shear in a plane that contains the field. The hydrostatic coefficient, which is the polarisation that an equal pressure on all sides gives, is 1.4 pC/N in size. For a field along the polar axis, in whichever sense gives the larger result, the least of the three principal strain coefficients is −1.2 pC/N."]}, "run_times": {"this_property": ["r²SCAN DFPT Γ-point phonons, permittivity and Born charges with their ground state (6 atoms, 128 k-points, further k-points of its own for the field's response): 78 s on 4 vCPUs (Intel Xeon).", "r²SCAN single point with Berry-phase polarisation, 5 runs (6 atoms, 405 k-points): 13 to 27 s each on 4 vCPUs (Intel Xeon), summing to 1.7 min.", "Together these used 12 vCPU-minutes."]}}